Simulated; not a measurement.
{"formula": "Pt4Cu3Al", "space_group": "I4/mmm", "property": "optical response and colour of a metal", "method": {"name": "r²SCAN", "program": "dft", "known_error": "In our tests on 21 metals, its reflectance near 633 nm missed the measured one by 4 percentage points in the median, but by 19 to 28 in copper, TiN and AuAl₂, and in an earlier test by 38 in VN."}, "notes": ["The spectrum is that of independent particles, without local fields or spin–orbit coupling. The free electrons' damping isn't calculated, but taken as 0.1 eV. The transitions between bands are smeared by 0.1 eV, and their lifetimes, which would smooth peaks and dips, are left out.", "A reflectance is a flat surface's at normal incidence, and the colour is that of its mirror reflection in daylight. They and ε are means over polarisations. The film is free-standing and has that mean ε, and the sunlight is AM1.5G. The sphere is far smaller than the wavelength, and a value for a range is a mean over photon energy.", "r²SCAN puts the filled d bands of Cu too high, so any transitions from them begin too low, in a true metal by some tenths of an eV.", "The lowest plasmon is taken as the first energy at which ε₁ rises through zero with an ε₂ under 2, or under 5 if that zero is sharp."], "structure": {"cell": {"a": 3.98, "c": 13.728}, "sites": [["Pt", "8g", 0, 0.5, 0.1233], ["Cu", "2a", 0, 0, 0], ["Cu", "4e", 0, 0, 0.249], ["Al", "2b", 0, 0, 0.5]], "relaxed_in": "r²SCAN", "starting_structure": "a calculated one from the Alexandria database"}, "values": {"unscreened_plasma_energy_of_free_electrons_eV": 5.43, "least_unscreened_plasma_energy_over_polarisations_eV": 5.31, "polarisation_of_plasmon_and_onset": "none, as they are those of the mean ε", "lowest_plasmon_eV": null, "interband_onset_eV": null, "reflectance_percent": {"450 nm": 55, "550 nm": 57, "633 nm": 58, "650 nm": 58}, "permittivity_at_633_nm": {"ε1": -3.7, "ε2": 18}, "interband_ε2": {"0.5 eV": 91, "0.75 eV": 42, "1 eV": 33, "1.25 eV": 24, "1.5 eV": 18, "2 eV": 18, "3 eV": 13, "5 eV": 5.5}, "plasmonic_quality_−ε1/ε2_at_633_nm": 0.2, "colour_CIELAB": {"L*": 80, "a*": 1, "b*": 2, "C*": 2}, "sunlight_absorbed_by_an_opaque_piece_percent": 35, "daylight_through_a_10_nm_film_percent": 25, "width_of_hyperbolic_range_eV": 0.0, "absorption_of_a_small_sphere_in_water_um2_per_um3": {"400 to 700 nm": 16, "700 to 1350 nm": 5.2}, "mean_interband_ε2_from_800_to_2500_nm": 36}, "ground_state": {"method": "r²SCAN", "program": "dft", "energy_above_hull_meV_per_atom": 0, "magnetic_order": "none"}, "notes_on_the_results": {"notes": ["The DFT code found the electrons' ground state again for the spectrum, with its own PAW datasets, at the structure that an earlier build had relaxed. The spectrum's ε₁ includes, at each photon energy, the part from the empty bands above those that are summed, and from the atoms' cores where their datasets allow that.", "The free electrons' plasma energy is 5.43 eV (5.3 across c and 5.7 along c). The mean ε₁ first rises through zero at 5.28 eV, but with an ε₂ of 5.1 that is too damped to count as a plasmon. The mean ε has no plasmon up to 24 eV.", "The mean ε₂ of the transitions between bands is already over 1 at 0.3 eV, the lowest energy that is looked at, so no onset is given.", "At 633 nm, by axis, ε is −0.60 + 20i across c and −9.8 + 15i along c. Depending on the polarisation, it reflects 54% across c and 65% along c, a contrast of 11 points.", "The absorption of a small sphere of it in water has no strong, clear peak between 0.5 and 5 eV, but rises to 75 μm² per μm³ by 5 eV. The sphere's plasmon needs ε₁ near −3.5 and a small ε₂.", "From 5.07 eV to 5.39 eV, ε₁ is negative for one polarisation and positive for another. But to count as hyperbolic it has to be larger in size than ε₂ in both, and no such range is 0.05 eV wide. Within that stretch it comes nearest at 5.20 eV, where ε is −0.43 + 5.6i across c and 0.33 + 4.3i along c."]}, "run_times": {"this_property": ["r²SCAN single point with independent-particle optics (8 atoms, 512 k-points, 57 empty bands, k·p interpolation between the k-points): 22 s on 16 vCPUs (Intel Xeon)."]}}